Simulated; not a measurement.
{"title": "Diffusion of Hf through Mo₃Si, by Mo vacancies", "series": ["Guests in Mo₃Si, on the Mo site", "Hf in silicides, on a metal's site"], "method": "Plane-wave PAW DFT in our DFT code, in a neutral periodic cell of the ideal crystal, of fixed size, at 0 K, with no zero-point energy or spin–orbit coupling. The learned potential PET-MAD-S 1.6 proposed starting structures, and gives none of the values. r²SCAN relaxed them with quicker settings: a 2×2×2 k-mesh, a smearing of 0.2 eV, coarser grids, larger cores for a host's late metals, and plane waves that fade out around 390 eV. r²SCAN's energies are single points at those structures, on a 5×5×5 mesh (interpolated from a coarser one) with that cutoff at 450 eV and a search for lower electronic and magnetic states, and are extrapolated from a smearing of 0.1 eV to none. PBEsol, RPBE and optB86b-vdW gave single points on the coarse mesh, with spin only where r²SCAN has moments and with those structures stretched to each one's own lattice, and take r²SCAN's correction for the mesh.", "search": "The potential found 7 forms and tried 56 paths between them. r²SCAN then made 12 relaxations, screened the saddles that could matter by single points, and made 11 climbing-image elastic bands, from bent starts. No saddle's vibrations were calculated. The search allows one vacancy, within 4.6 Å of the guest, and at most one host atom on a wrong site, so it leaves out clusters of vacancies. This is diffusion through the perfect lattice, while in a real film grain boundaries are often much faster.", "definitions": "The migration barrier is the highest saddle of the lowest path found on which the guest can travel without end, over the defect's lowest form. The pair has to travel as a whole, so the vacancy must also get round the guest, or leave it and come back. A binding energy is positive where the two attract. The activation energies are the highest saddle over the lone guest on its site, with and without the cost of making the vacancy, and hold at low temperature while few guests are paired. But where a vacancy costs less than the binding energy, most guests on these sites are paired in equilibrium, so the one with equilibrium vacancies counts from the pair, and equals the migration barrier. Clusters aren't allowed for. A guest that prefers another sort of site has to pay that difference too. A removed host atom goes to a reservoir at either of two limits. Each is where the host meets that pure element (body-centred cubic Mo; diamond-cubic Si) or, if that comes first, where the other element's vacancies cost nothing. Each method has its own limits, which are named as in r²SCAN. These are outer bounds, which ignore antisites, the host's other compounds and any that the guest would form. A relaxation volume is by how much the defect would swell a free crystal, and directions are on the conventional cell's three axes.", "known_errors": "Against measurements, the main method's activation energies with equilibrium vacancies, taken at a pure element's chemical potential or midway between the two and not at these records' narrower limits, were 51% off on average (2.25 eV, and at worst 101% too high, for Mo in MoSi₂) for 10 cases in TiC, ZrC, NbC, NiAl, MoSi₂, TiSi₂, CoSi₂ and TiN, and 9 were too high. That misses our mark for the values. The other functionals erred alike. The cell's size and the search's limits explain a part. The rest, which wasn't tested, is probably that real samples are off stoichiometry, and diffuse by clusters of defects or along boundaries. So diffusion in a real film may be many decades faster. The barrier wasn't checked apart from the other terms. In tests, a final mesh 1.6 times as dense moved 9 barriers by 0.01 eV on average (0.4% of their size, and 0.03 eV at most), and 21 vacancies' formation energies by 0.03 eV on average (1.4% of their size, and 0.13 eV at most). Cells of twice the size moved 14 barriers by 0.09 eV on average (3.0% of their size, and 0.39 eV at most), and 12 vacancies' formation energies by 0.07 eV on average (2.3% of their size, and 0.29 eV at most). VASP in our DFT code's place moved 7 barriers by 0.01 eV on average (0.3% of their size, and 0.02 eV at most), and 4 vacancies' formation energies by 0.01 eV on average (0.3% of their size, and 0.02 eV at most). The search can miss a lower path or form. Of 53 routes that a test searched again, twice as hard and with other potentials, 4 ended with a saddle or a resting form over 0.1 eV lower, and 2 with one that much higher, by up to 23% of the barrier. Binding energies are less sure in proportion. The denser mesh moved 7 of them by 0.03 eV on average (9% of their size, and 0.06 eV at most), and the larger cells moved 10 by 0.04 eV (10%, and 0.14 eV at most).", "host": {"name": "Mo₃Si", "structure": "Cr₃Si type (A15)", "space_group": "Pm-3n (223)", "r²SCAN lattice constants, Å": [4.884, 4.884, 4.884], "r²SCAN bulk modulus, GPa": 264, "supercell": "128 sites, at least 13.81 Å from their images", "formation energy, eV per atom": {"r²SCAN": -0.33, "PBEsol": -0.37, "RPBE": -0.31, "optB86b-vdW": -0.31}, "r²SCAN mean Bader charges, e": {"Mo": 0.21, "Si": -0.62}, "r²SCAN chemical potentials, in eV from the pure elements'": {"Mo-rich": {"Mo": 0.0, "Si": -1.32}, "Si-rich": {"Mo": -0.44, "Si": 0.0}}}, "values": {"migration barrier, eV": {"r²SCAN": 3.71, "PBEsol": 3.6, "RPBE": 3.42, "optB86b-vdW": 3.47}, "vacancy's formation energy, eV": {"against pure Mo": {"r²SCAN": 2.22, "PBEsol": 2.33, "RPBE": 2.03, "optB86b-vdW": 2.16}, "Mo-rich": {"r²SCAN": 2.22, "PBEsol": 2.33, "RPBE": 2.03, "optB86b-vdW": 2.16}, "Si-rich": {"r²SCAN": 1.78, "PBEsol": 1.83, "RPBE": 1.62, "optB86b-vdW": 1.75}}, "activation energy with equilibrium vacancies, eV": {"Mo-rich": {"r²SCAN": 5.4, "PBEsol": 5.4, "RPBE": 4.89, "optB86b-vdW": 5.13}, "Si-rich": {"r²SCAN": 4.96, "PBEsol": 4.91, "RPBE": 4.48, "optB86b-vdW": 4.72}}, "binding energy of the lowest pair, eV": {"r²SCAN": 0.53, "PBEsol": 0.52, "RPBE": 0.56, "optB86b-vdW": 0.5}, "activation energy at a fixed concentration of vacancies, eV": {"r²SCAN": 3.18, "PBEsol": 3.07, "RPBE": 2.86, "optB86b-vdW": 2.96}, "r²SCAN binding energy of a pair 4.57 Å apart, partly with the quicker settings, eV": -0.05, "the path's highest hop that moves the guest": {"in which": "the guest moves 2.9 Å", "its top over the lowest pair, eV": {"r²SCAN": 3.71, "PBEsol": 3.6, "RPBE": 3.42, "optB86b-vdW": 3.47}}, "directions": "That barrier is for travel in all three dimensions.", "agreement": "r²SCAN, PBEsol, RPBE and optB86b-vdW put the migration barrier from 3.42 to 3.71 eV, a spread of 8% of r²SCAN's value."}, "rates": {"about": "Each is log₁₀ of a rate in s⁻¹, as ν exp(−E/kT) with that functional's energy. ν is 3.1 THz, the frequency in a sine-shaped well of the limiting hop's r²SCAN height, length and mass. That leaves out the entropy and the number of equivalent hops, which can add two or more decades, and an error of 0.1 eV is 0.75 decades at 400 °C.", "one pair's passages over the highest saddle": {"100 °C": {"r²SCAN": -37.6, "PBEsol": -36.1, "RPBE": -33.7, "optB86b-vdW": -34.3}, "400 °C": {"r²SCAN": -15.3, "PBEsol": -14.4, "RPBE": -13.1, "optB86b-vdW": -13.5}, "800 °C": {"r²SCAN": -4.9, "PBEsol": -4.4, "RPBE": -3.6, "optB86b-vdW": -3.8}}}, "the lowest form, in r²SCAN": {"form": "The guest is on a site of Mo, 0.34 Å from its centre. Empty site: Mo (2.1 Å from the guest).", "guest's nearest atoms' distances, Å": {"Si": [2.69, 2.69, 2.87, 2.87], "Mo": [2.71, 2.93, 2.93, 2.93, 2.93, 3.13, 3.13, 3.13, 3.13]}, "guest's Bader charge, e": 1.43, "guest's Bader volume, Å³": 13.8, "guest's moment, μB": 0.0, "relaxation volume, Å³": -1.4, "atoms around the guest (x y z from it, Å)": "Si -0.92 0.00 2.53; Si -0.92 0.00 -2.53; Mo 2.71 0.00 0.00; Si 1.53 2.42 0.00; Si 1.53 -2.42 0.00; Mo -0.88 2.51 -1.23; Mo -0.88 -2.51 1.23; Mo -0.88 2.51 1.23; Mo -0.88 -2.51 -1.23; Mo 1.53 1.23 2.44; Mo 1.53 -1.23 2.44; Mo 1.53 1.23 -2.44; Mo 1.53 -1.23 -2.44"}, "the highest saddle, in r²SCAN": {"on a hop in which": "the guest moves 2.9 Å", "guest's nearest atoms' distances, Å": {"Si": [2.52, 2.52], "Mo": [2.57, 2.57, 2.6, 3.07, 3.07]}, "guest's Bader charge, e": 1.13, "guest's Bader volume, Å³": 14.6, "guest's moment, μB": 0.0, "relaxation volume, Å³": 2.4, "atoms around the guest (x y z from it, Å)": "Si -1.90 -0.88 1.40; Si 0.88 1.90 -1.40; Mo 0.81 -2.03 1.34; Mo 2.04 -0.81 -1.34; Mo -1.84 1.84 0.00; Mo -2.73 -0.75 -1.18; Mo 0.75 2.73 1.18; Mo -1.66 1.65 2.43; Mo -1.65 1.66 -2.43; Si 0.75 -3.13 -1.21; Si 3.13 -0.74 1.21"}, "path": {"about": "Energies here are r²SCAN's with the quicker settings, over form A, which is the lowest with the final ones. These hops can be repeated without end, and each round advances the guest by 2.44 Å along [1 0 0] on average.", "forms": {"A": {"energy, eV": 0.0, "form": "The guest is on a site of Mo, 0.34 Å from its centre. Empty site: Mo (2.1 Å from the guest)."}, "B": {"energy, eV": 0.58, "form": "The guest is on a site of Mo, 0.03 Å from its centre. Empty site: Mo (4.5 Å from the guest)."}, "C": {"energy, eV": 0.76, "form": "The guest is on a site of Mo, 0.05 Å from its centre. Empty site: Mo (2.9 Å from the guest)."}}, "hops": [{"from": "B", "to": "C", "in which": "an atom of Mo moves 3.02 Å", "top, eV": 3.67}, {"from": "C", "to": "C", "in which": "the guest moves 2.9 Å", "top, eV": 3.73}, {"from": "C", "to": "C", "in which": "an atom of Mo moves 2.17 Å", "top, eV": 2.26}, {"from": "C", "to": "C", "in which": "the guest moves 2.9 Å", "top, eV": 3.73}, {"from": "C", "to": "B", "in which": "an atom of Mo moves 2.06 Å", "top, eV": 2.02}]}, "run_times": ["r²SCAN relaxation of the perfect supercell, in our DFT code (128 atoms): 153 s on 16 vCPUs (Intel Xeon).", "r²SCAN single points at the full cutoff, on the fine mesh with a search for lower electronic states, and on the coarse mesh, in our DFT code, 7 runs (127 to 128 atoms): 44 to 51 s each on one H100.", "single points in PBEsol, RPBE, optB86b-vdW, in our DFT code, 4 runs (127 to 128 atoms): 12 to 30 s each on one H100.", "relaxations of a reference crystal or molecule in each functional, in our DFT code, 8 runs (1 to 8 atoms): 5 to 24 s each on 8 vCPUs (AMD EPYC).", "a search for forms and paths with the learned potential PET-MAD-S 1.6, which only proposes structures (127 atoms): 1,051 s on 8 vCPUs (AMD EPYC).", "a stretch of the search for the lowest path, which is many r²SCAN relaxations and elastic bands, in our DFT code (127 atoms): 301 s on one H100.", "a search for single sites' forms with the learned potential PET-MAD-S 1.6, which only proposes structures, 2 runs (127 to 128 atoms): 121 to 691 s each on 4 vCPUs (AMD EPYC).", "r²SCAN relaxations of one site, in our DFT code, 2 runs (127 to 128 atoms): 117 to 131 s each on 8 vCPUs (AMD EPYC, AMD EPYC 9755)."]}